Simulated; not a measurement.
{"formula": "CuBSeS", "space_group": "Cc", "property": "point defect", "of": {"defect": "S vacancy"}, "method": {"name": "DD-RSH-CAM supercell at one k-point, with the atoms held where r²SCAN left them after a search in PBEsol, and corrected for its size", "program": "VASP 6.6.1, with our DFT code for the band gap and the permittivities, and pydefect 0.10.1 for the correction", "known_error": "Seven anion vacancies' levels were 0.2 eV from measured ones on average."}, "notes": ["Charges from +2 to −2 were calculated, in a supercell of 64 atoms whose images lie 10.3 Å apart. There, at one mean-value k-point, away from Γ, VASP relaxed 15 defect structures with PBEsol, and then, with r²SCAN, the best at each charge that the defect held. A relaxation stops, often at its first step in the second functional, once it is predicted to gain under 4 meV more in the first or 8 meV in the second, and that gain is counted. One that runs out of steps may have up to 50 meV left. The size correction (after Kumagai and Oba) uses a static permittivity of 9.3 to 9.8 by axis.", "The remaining notes are on the crystal's structure and ground state.", "r²SCAN puts Cu's and Ag's filled d levels too high, so such a compound's gap is typically 0.6 to 1.1 eV too narrow, and can close."], "caution": "Some of these results are doubtful; see the notes after them.", "structure": {"cell": {"a": 7.272, "b": 7.272, "c": 5.846, "beta": 127.08}, "sites": [["Cu", "4a", 0, 0.137, 0], ["B", "4a", 0.0228, 0.385, 0.5011], ["Se", "4a", 0.165, 0.1479, 0.7502], ["S", "4a", 0.1161, 0.4019, 0.2516]], "relaxed_in": "r²SCAN", "starting_structure": "a calculated one from the Open Quantum Materials Database"}, "values": {"host_band_gap_eV": 2.68, "stable_charges": [2, 0, -1, -2], "transition_levels": [{"charges": "+2/0", "above_valence_band_eV": 0.73, "below_conduction_band_eV": 1.95}, {"charges": "0/-1", "above_valence_band_eV": 1.36, "below_conduction_band_eV": 1.32}, {"charges": "-1/-2", "above_valence_band_eV": 2.12, "below_conduction_band_eV": 0.56}]}, "ground_state": {"method": "r²SCAN", "program": "our DFT code", "energy_above_hull_meV_per_atom": 35, "magnetic_order": "none"}, "notes_on_the_results": {"notes": ["VASP then ran DD-RSH-CAM on five of the defect's structures and on the perfect cell, with the atoms held. Those are the states that were stable in r²SCAN or might become so, and the hybrid hasn't tested any other charge. The valence-band top is the perfect cell's highest level, moved by r²SCAN's step from its k-point to the true top, and the gap of 2.7 eV is DD-RSH-CAM's by our DFT code. DD-RSH-CAM's share of exact exchange falls from 100% at short range to 12% at long range, which is the inverse of the crystal's electronic permittivity, and is half way between at 0.4 Å. In our tests DD-RSH-CAM gives Cu₂O its measured gap, but makes those of CuCl, CuBr and CuI 0.5 to 0.8 eV too wide.", "As the Fermi level rises through the gap, the defect's charge goes from +2 to 0, then −1, then −2. (+2/0) lies 0.73 eV above the valence-band top and 1.95 eV below the conduction-band bottom. It takes more than one electron at once (negative U), and there the charge +1 lies 0.55 eV higher. (0/−1) lies 1.36 eV above the valence-band top and 1.32 eV below the conduction-band bottom. (−1/−2) lies 2.12 eV above the valence-band top and 0.56 eV below the conduction-band bottom.", "Counting from the valence-band top, the study from r²SCAN's energies, in HSE06's gap of 2.4 eV, has (+2/0) at 0.24 eV; (0/−1) at 1.21 eV; (−1/−2) at 1.86 eV. That puts (+2/0) 2.13 eV, (0/−1) 1.16 eV and (−1/−2) 0.51 eV below HSE06's conduction-band bottom.", "At a charge of +2, its 2 nearest B (at first 1.95 Å away) move about 0.8 Å outwards, and its 2 nearest Cu (at first 2.26 Å away) move about 0.45 Å outwards. At a charge of 0, one Cu atom nearby moves 2.1 Å, into the empty site, and then has 2 B at 2.10 Å and 1 Cu at 2.54 Å. At a charge of −1, with one unpaired electron and 72% of the atoms' spin on one Cu and two B, one Cu atom nearby moves 2.2 Å, into the empty site, and then has 2 B at 2.02 Å and 1 Cu at 2.51 Å. At a charge of −2, one Cu atom nearby moves 2.3 Å, into the empty site, and then has 2 B at 1.94 to 1.97 Å and 1 Cu at 2.27 Å.", "At a charge of −2, DD-RSH-CAM leaves a force of 0.7 eV/Å, net of any in the perfect cell, on an atom, so that state might gain up to some tenths of an eV by relaxing.", "At a charge of 0, −1 and −2 it has in effect become Cu on S's site beside a vacancy of Cu. No barrier to that change was calculated, so a plain vacancy may persist, with other levels. Only the nearest neighbours are listed, so longer bonds may be left out."]}, "run_times": {"this_property": ["Our DFT code, r²SCAN DFPT permittivity and Born charges with their ground state (8 atoms, 120 k-points, further k-points of its own for the field's response): 25 s on 16 vCPUs (AMD EPYC).", "Our DFT code, RPA@r²SCAN dielectric matrix at one q-point with its ground state (8 atoms, 9 k-points, 1,107 empty bands, 150 eV screening cutoff): 44 s on 16 vCPUs (Intel Xeon).", "Our DFT code, DD-RSH-CAM single point (8 atoms, 75 k-points): 29 s on 16 vCPUs (AMD EPYC).", "Our DFT code, DD-RSH-CAM's screened stand-in single point with band energies (8 atoms, 75 k-points, bands at 2 k-points): 59 s on 16 vCPUs (AMD EPYC).", "Our DFT code, r²SCAN single point (8 atoms, 75 k-points): 12 s on 4 vCPUs (AMD EPYC).", "Our DFT code, HSE06 single point with band energies (8 atoms, 75 k-points, bands at 2 k-points): 49 s on 16 vCPUs (AMD EPYC).", "Our DFT code, r²SCAN single point with band energies (8 atoms, 150 k-points, bands at 4 k-points): 15 s on 4 vCPUs (AMD EPYC).", "Our DFT code, r²SCAN DFPT Γ-point phonons, permittivity and Born charges with their ground state (8 atoms, 120 k-points, further k-points of its own for the field's response): 44 s on 16 vCPUs (AMD EPYC).", "pydefect, finite-size charge corrections, 19 runs: 2 to 3 s each on 4 vCPUs, summing to 48 s.", "Its runs, timed or not, include those on the perfect crystal, and the semilocal search for the defect's structures."]}}